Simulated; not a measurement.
{"formula": "HoN", "space_group": "Fm-3m", "property": "the gap in a hybrid whose exact exchange follows the crystal's screening at every distance", "method": {"name": "a range-separated dielectric-dependent hybrid, starting from the crystal as relaxed in r²SCAN", "program": "dft", "run_in": "DD-RSH-CAM", "in_general": "DD-RSH-CAM (Chen et al., 2018, Phys. Rev. Materials 2, 073803) has full exact exchange at short range, and at long range a share 1/ε∞, by r²SCAN. Elements beyond Ni bring spin–orbit coupling, except beside some lanthanides. Zero-point motion is omitted. On 37 semiconductors without O or Cu, at measured cells, its mean error was 0.16 eV, and plain HSE06's 0.22. Many oxides' gaps are 0.5 to 1 eV too wide. The DFT code gives the permittivity, the screening and the levels. Our own scripts fit the range, and find the band edges, taking levels between the k-mesh's points from a like hybrid of shorter range.", "caveats": ["Our PAW files hold the 4f electrons of Ho in the core, as those of a trivalent ion, so its 4f moments and levels are left out unless a method treats that shell by name."]}, "notes": ["The DFT code calculated the crystal as relaxed in r²SCAN, with no atom moved, and made its orbitals self-consistent in the dielectric-dependent hybrid DD-RSH-CAM. Here its share of exact exchange falls from 100% at short range to 9.5% at long range, and the rest is PBE's. The share is half way down when two electrons are 0.35 Å apart.", "The share at long range is the inverse of the electronic permittivity, which by perturbation theory in r²SCAN is 10.5.", "The 4f electrons of Ho are held in the core, so this is the gap between the other bands, and any 4f level inside it is missed. The hybrid's stated error wasn't measured on such crystals.", "The DFT code can't include spin–orbit coupling with that core."], "values": {"band_gap_by_DD-RSH-CAM_in_eV": 0.83, "excess_of_the_least_direct_gap_over_the_band_gap_by_DD-RSH-CAM_in_eV": 0.45, "electronic_permittivity_by_r²SCAN": 10.54, "inverse_range_of_the_screening_in_Å⁻¹": 1.38}, "structure": {"cell": {"a": 4.85}, "sites": [["Ho", "4a", 0, 0, 0], ["N", "4b", 0.5, 0.5, 0.5]], "relaxed_in": "r²SCAN", "starting_structure": "a measured one from the Crystallography Open Database"}, "notes_on_the_results": {"notes": ["The inverse range, μ = 1.38 Å⁻¹, is fitted to the screening, as calculated at 112 wavevectors in the random-phase approximation on r²SCAN's bands.", "Band gap in DD-RSH-CAM, without spin–orbit coupling: 0.83 eV, indirect, from Γ to X. The least direct gap is 1.28 eV, at X."]}, "run_times": {"this_calculation": ["r²SCAN DFPT permittivity and Born charges with their ground state (2 atoms, 9×9×9 k-mesh, 14×14×14 k-mesh for the field's response in a reduced basis): 51 s on 4 vCPUs (Intel Xeon).", "RPA@r²SCAN dielectric matrix at one q-point with its ground state (2 atoms, 16 k-points, 256 empty bands, 150 eV screening cutoff): 1 s on 4 vCPUs (AMD EPYC).", "DD-RSH-CAM single point (2 atoms, 8×8×8 k-mesh): 7 s on 16 vCPUs (Intel Xeon).", "Together these used 5.3 vCPU-minutes."]}}